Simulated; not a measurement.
{"formula": "MgAu2F8", "space_group": "C2/m", "property": "spin–orbit splittings at the band edges", "method": {"name": "r²SCAN with spin–orbit coupling", "program": "dft", "known_error": "In our tests on 11 semiconductors with no atom heavier than tellurium, r²SCAN's split-off energies were typically 5% under the measured ones (in Carrier and Wei, arXiv:cond-mat/0403409), while its gaps are usually too narrow, and its spin splittings have had only one test against measurement (Sakano et al., arXiv:1205.3005)."}, "notes": ["The bands, and so the gap, were made self-consistent with spin–orbit coupling, with no atom moved.", "The crystal has an inversion, which with time reversal keeps every level twofold, so no band's spins are split.", "Coordinates of k are in the reciprocal axes of the conventional cell.", "The remaining notes are on the crystal's structure and ground state.", "In our tests on compounds of Rh, Ir, Pd, Pt or Au with oxygen or a halogen, the gap in r²SCAN+rVV10 was typically 30 to 50% narrower than HSE06's, which may itself be too wide."], "values": {"r²SCAN_gap_without_the_coupling_eV": 2.1, "r²SCAN_gap_with_the_coupling_eV": 2.02, "valence_top_at": "near k = (0.13, 0.49, −0.5)", "conduction_bottom_at": "zone-boundary point k = (1, 0, −0.5)", "valence_spin_splitting_meV": 0, "valence_spin_splitting_coefficient_α_eV_Å": 0, "conduction_spin_splitting_meV": 0, "conduction_spin_splitting_coefficient_α_eV_Å": 0}, "structure": {"cell": {"a": 8.841, "b": 6.432, "c": 5.321, "beta": 102.71}, "sites": [["Mg", "2a", 0, 0, 0], ["Au", "4i", 0.3515, 0, 0.7438], ["F", "4i", 0.1317, 0, 0.7485], ["F", "4i", 0.4323, 0, 0.2565], ["F", "8j", 0.1427, 0.1983, 0.2373]], "relaxed_in": "r²SCAN+rVV10", "starting_structure": "a calculated one from the Alexandria database"}, "ground_state": {"method": "r²SCAN+rVV10", "program": "dft", "energy_above_hull_meV_per_atom": 21, "magnetic_order": "none"}, "notes_on_the_results": {"notes": ["Without the coupling, neither edge is a threefold level that lies clear of the other bands, so no split-off energy is given.", "The remaining notes are on the crystal's structure and ground state.", "The crystal lies 21 meV per atom above another structure of this formula, a measured one (COD 1510402) in space group P2_1/c."]}, "run_times": {"this_property": ["r²SCAN single point, 2 runs (11 atoms): 8 s (75 k-points) and 20 s (288 k-points) on 4 vCPUs (AMD EPYC).", "r²SCAN single point with band energies, 2 runs (11 atoms, 75 k-points): 12 s (bands at 115 k-points) and 14 s (bands at 46 k-points) on 4 vCPUs (AMD EPYC).", "r²SCAN+SOC single point with band energies (11 atoms, 75 k-points, with a search for the band edges over many further k-points): 10 s on 16 vCPUs (AMD EPYC).", "Together these used 6.3 vCPU-minutes."]}}